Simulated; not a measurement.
{"formula": "SrPt2Sb2", "space_group": "C2/m", "property": "optical response and colour of a metal", "method": {"name": "r²SCAN", "program": "dft", "known_error": "In our tests on 21 metals, its reflectance near 633 nm missed the measured one by 4 percentage points in the median, but by 19 to 28 in copper, TiN and AuAl₂, and in an earlier test by 38 in VN."}, "notes": ["The spectrum is that of independent particles, without local fields or spin–orbit coupling. The free electrons' damping isn't calculated, but taken as 0.1 eV. The transitions between bands are smeared by 0.1 eV, and their lifetimes, which would smooth peaks and dips, are left out.", "A reflectance is a flat surface's at normal incidence, and the colour is that of its mirror reflection in daylight. They and ε are means over polarisations. The film is free-standing and has that mean ε, and the sunlight is AM1.5G. The sphere is far smaller than the wavelength, and a value for a range is a mean over photon energy.", "The lowest plasmon is taken as the first energy at which ε₁ rises through zero with an ε₂ under 2, or under 5 if that zero is sharp. The strongest peak of energy loss can lie far higher. Over 8 eV ε₁ often grazes zero, so the plasmon can be many eV wide, and another zero could have counted. Its energy hasn't been tested against measurement."], "caution": "The crystal's structure or ground state is in some doubt; see the notes after the results.", "values": {"unscreened_plasma_energy_of_free_electrons_eV": 4.58, "least_unscreened_plasma_energy_over_polarisations_eV": 4.47, "polarisation_of_plasmon_and_onset": "none, as they are those of the mean ε", "lowest_plasmon_eV": 12.9, "interband_onset_eV": null, "reflectance_percent": {"450 nm": 40, "550 nm": 50, "633 nm": 52, "650 nm": 51}, "permittivity_at_633_nm": {"ε1": 0.57, "ε2": 18}, "interband_ε2": {"0.5 eV": 30, "0.75 eV": 19, "1 eV": 12, "1.25 eV": 15, "1.5 eV": 16, "2 eV": 17, "3 eV": 10, "5 eV": 7.0}, "colour_CIELAB": {"L*": 76, "a*": -1, "b*": 9, "C*": 9}, "sunlight_absorbed_by_an_opaque_piece_percent": 47, "daylight_through_a_10_nm_film_percent": 32, "width_of_hyperbolic_range_eV": 0.0, "absorption_of_a_small_sphere_in_water_um2_per_um3": {"400 to 700 nm": 21, "700 to 1350 nm": 7.3}, "mean_interband_ε2_from_800_to_2500_nm": 17}, "structure": {"cell": {"a": 6.394, "b": 6.989, "c": 6.137, "beta": 118.74}, "sites": [["Sr", "2a", 0, 0, 0], ["Pt", "4h", 0, 0.2053, 0.5], ["Sb", "4i", 0.3997, 0, 0.7179]], "relaxed_in": "r²SCAN", "starting_structure": "a calculated one from the Alexandria database"}, "ground_state": {"method": "r²SCAN", "program": "dft", "energy_above_hull_meV_per_atom": 54, "magnetic_order": "none"}, "notes_on_the_results": {"notes": ["The free electrons' plasma energy is 4.58 eV (4.7 nearly perpendicular to the bc plane, 4.6 at 10° from c and 4.5 along b). The mean ε₁ first rises through zero at 1.14 eV, but with an ε₂ of 15 that is too damped to count as a plasmon. The lowest zero that is sharp, or has little loss, is the plasmon at 12.90 eV.", "Up to 8 eV, the mean ε₂ of the transitions between bands has local peaks of 30 at 0.5 eV and 17 at 1.8 eV. It is already over 1 at 0.3 eV, the lowest energy that is looked at, so no onset is given. A clear window, in which it stays under 1 just above the plasmon, is looked for only where the plasmon lies under 5 eV.", "At 633 nm, by axis, ε is −4.1 + 16i at 8° from c, 0.58 + 19i nearly perpendicular to the bc plane and 5.2 + 18i along b. Depending on the polarisation, the reflectance runs from 48 to 56%, a contrast of 8 points.", "The absorption of a small sphere of it in water has no strong, clear peak between 0.5 and 5 eV, but rises to 61 μm² per μm³ by 5 eV. The sphere's plasmon needs ε₁ near −3.5 and a small ε₂.", "From 0.95 eV to 6.98 eV, ε₁ is negative for one polarisation and positive for another. But to count as hyperbolic it has to be larger in size than ε₂ in both, and no such range is 0.05 eV wide. Within that stretch it comes nearest at 1.07 eV, where ε is −18 + 20i perpendicular to the ab plane and 9.5 + 10i along a.", "The remaining notes are on the crystal's structure and ground state.", "Another structure of this formula, one built by analogy with a form of SrPd₂Sb₂, in space group P4/nmm, lies 52 meV per atom below the crystal."]}, "run_times": {"this_property": ["r²SCAN single point with independent-particle optics (5 atoms, 512 k-points, 89 bands, k·p interpolation between the k-points): 3.3 min on 4 vCPUs (Intel Xeon)."]}}